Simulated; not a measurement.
{"formula": "Er2Mg2Ru", "space_group": "I4/mmm", "property": "Raman spectrum", "method": {"name": "harmonic modes at Γ, from force constants by perturbation theory in r²SCAN", "program": "Our DFT code, with our own scripts for the modes and their symmetries", "known_error": "In our tests on 8 metals, half of 23 measured Raman lines were met within 2.1%, but three were 13 to 15% off."}, "notes": ["The lines' areas aren't calculated.", "The k-points can move a metal's low modes far: in our tests a denser mesh raised one by half in one metal, and made a large imaginary one real in another.", "Our tests of these vibrations against measurement had no crystal with a partly filled 4f shell in the core.", "The remaining notes are on the crystal's structure and ground state.", "Er is calculated as trivalent, with its 4f electrons held in the core, so their moment and levels are left out. Its PAW file is pslibrary's, regenerated with an added f projector that was set by agreement with VASP."], "caution": "Some of these results are doubtful; see the notes after them.", "values": {"lines_allowed_by_symmetry": 4, "strongest_line_cm-1": null, "strongest_line_percent_of_area": null, "strongest_line_efficiency_1e-9_per_cm_per_sr": null, "total_efficiency_1e-9_per_cm_per_sr": null, "lines": [{"frequency_cm-1": 65, "symmetry": "Eg", "kinetic_energy_and_motion": "Er 99%"}, {"frequency_cm-1": 143, "symmetry": "A1g", "kinetic_energy_and_motion": "Er 96%"}, {"frequency_cm-1": 210, "symmetry": "Eg", "kinetic_energy_and_motion": "Mg 99%"}, {"frequency_cm-1": 236, "symmetry": "A1g", "kinetic_energy_and_motion": "Mg 96%"}], "optical_modes_by_where_symmetry_allows_them": {"Raman": "2A1g + 2Eg", "infrared": "2A2u + 2Eu"}}, "structure": {"cell": {"a": 3.38, "c": 20.193}, "sites": [["Er", "4e", 0, 0, 0.4201], ["Mg", "4e", 0, 0, 0.2021], ["Ru", "2a", 0, 0, 0]], "relaxed_in": "r²SCAN", "starting_structure": "a calculated one from the Materials Project"}, "ground_state": {"method": "r²SCAN", "program": "our DFT code", "energy_above_hull_meV_per_atom": 0, "magnetic_order_without_4f_moments": "none"}, "notes_on_the_results": {"notes": ["In r²SCAN the crystal has no gap, so any laser would be in resonance.", "A separate calculation of its harmonic spectrum, by frozen waves, found no imaginary mode at its own wavevectors."]}, "run_times": {"this_property": ["Our DFT code, r²SCAN DFPT Γ-point phonons with their ground state (5 atoms, 1,125 k-points): 4.0 min on 16 vCPUs (AMD EPYC)."]}}